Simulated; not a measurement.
{"formula": "Ta4AlC3", "space_group": "P6_3/mmc", "property": "the phonon spectrum, its stability, and the vibrational entropy and zero-point energy", "method": {"name": "harmonic phonons, starting from the crystal as relaxed in r²SCAN", "program": "dft", "settings": {"functional": "PBEsol"}, "run_in": "PBEsol", "as_run": ["The crystal was first relaxed again in that method, from 12.78 to 12.61 Å³ per atom."], "by_quantity": ["standard entropy: PBEsol, harmonic, at 298 K, on the crystal relaxed again in that", "heat capacity: PBEsol, harmonic, at constant volume, at 298 K, on the crystal relaxed again in that", "highest phonon at Γ without LO–TO splitting: PBEsol, harmonic, on the crystal relaxed again in that"], "in_general": "Force constants come from frozen waves, after relaxing the crystal again if the functional is another, and the LO–TO splitting from Born charges. Anharmonicity is left out, so a structure that heat keeps stable can have imaginary modes. Soft modes depend strongly on the cell, and therefore on the functional. Nine in ten simple crystals' entropies lie within 6% of measured ones (76 tests; CRC Handbook; Robie and Hemingway, 1995). The DFT code gives the forces and Born charges. Our own scripts find the force constants and frequencies at the calculated wavevectors. phonopy interpolates between them, and the scripts sum over its modes.", "caveats": ["Two forms have this group. This is α, of the Ti₄AlN₃ type, and β is calculated apart."]}, "notes": ["Dispersion: every mode's frequency in cm⁻¹ along three lines from Γ, in the reciprocal axes of the conventional cell, up to the wave that doubles the primitive cell. A point with * is interpolated."], "values": {"has_no_imaginary_phonon_by_PBEsol": true, "lowest_optical_phonon_at_Γ_(negative_if_imaginary)_by_PBEsol_in_cm⁻¹": 40, "highest_phonon_at_Γ_without_the_LO_shift_by_PBEsol_in_cm⁻¹": 692, "lowest_phonon_among_the_waves_that_double_the_cell_(negative_if_imaginary)_by_PBEsol_in_cm⁻¹": 25, "most_imaginary_phonon_(negative_or_0_if_there_is_none)_by_PBEsol_in_cm⁻¹": 0, "top_of_the_phonon_spectrum_by_PBEsol_in_cm⁻¹": 702, "mean_phonon_frequency_by_PBEsol_in_cm⁻¹": 350, "ratio_of_the_lowest_phonon_gap's_upper_edge_to_its_lower_(1_if_there_is_no_gap)_by_PBEsol": 1.28, "zero-point_energy_by_PBEsol_in_meV_per_atom": 65.2, "vibrational_entropy_at_298_K_by_PBEsol_in_J/(K·mol_of_atoms)": 21.6, "harmonic_heat_capacity_at_298_K_by_PBEsol_in_J/(K·mol_of_atoms)": 19.0}, "structure": {"cell": {"a": 3.125, "c": 24.168}, "sites": [["Ta", "4e", 0, 0, 0.1574], ["Ta", "4f", "1/3", "2/3", 0.0553], ["Al", "2c", "1/3", "2/3", 0.25], ["C", "2a", 0, 0, 0], ["C", "4f", "1/3", "2/3", 0.6079]], "relaxed_in": "r²SCAN", "starting_structure": "a measured one from the Crystallography Open Database"}, "notes_on_the_results": {"notes": ["Harmonic phonons with PBEsol, by frozen waves at 8 distinct wavevectors, interpolated by phonopy from a superlattice that is at least 12 Å across. The softest waves were calculated again with more k-points. The crystal was first relaxed again in that method, from 12.78 to 12.61 Å³ per atom. The electrons are smeared by 0.15 eV, which weakens any anomaly that comes from the Fermi surface.", "Structure in PBEsol: {\"group\": \"P6_3/mmc\", \"cell\": {\"a\": 3.111, \"c\": 24.065}, \"sites\": [[\"Ta\", \"4e\", 0, 0, 0.1572], [\"Ta\", \"4f\", \"1/3\", \"2/3\", 0.0552], [\"Al\", \"2c\", \"1/3\", \"2/3\", 0.25], [\"C\", \"2a\", 0, 0, 0], [\"C\", \"4f\", \"1/3\", \"2/3\", 0.608]]} Neighbours: Ta1 has 3 C at 2.15 Å, 3 Al at 2.87 Å and 9 Ta (3 at 3.04 and 6 at 3.11 Å). Ta2 has 6 C (3 at 2.20 and 3 at 2.23 Å) and 12 Ta (3 at 3.04, 6 at 3.11 and 3 at 3.21 Å) [TaC₆ octahedron]. Al has 6 Ta at 2.87 Å and 6 Al at 3.11 Å [anticuboctahedron]. C1 has 6 Ta at 2.23 Å. C2 has 6 Ta (3 at 2.15 and 3 at 2.20 Å).", "Stability: no mode is imaginary at the wavevectors that were calculated, and the interpolation finds none between them, though it can miss a weak instability to a uniform strain.", "At Γ the optical modes are at 40 (×2), 60, 67 (×2), 83 (×2), 101, 121 (×2), 129 (×2), 130 (×2), 130, 135 (×2), 178 (×2), 178 (×2), 179, 192, 210, 216, 336, 337, 565 (×2), 566 (×2), 620, 620, 660 (×2), 662, 662, 662 (×2), 662 (×2), 665 (×2), 690 and 692 cm⁻¹. The whole spectrum's top is 702 cm⁻¹.", "On the zone's boundary, where a wave doubles the cell, the lowest mode at each point is 25 cm⁻¹ at A, 128 cm⁻¹ at M and 128 cm⁻¹ at L. The softest has 93% of its kinetic energy on Ta, and moves the atoms mostly perpendicular to c.", "Branches, with each element's share of their kinetic energy: 28 from 0 to 260 cm⁻¹ (84% Ta, 15% Al); 2 from 333 to 337 cm⁻¹ (96% Al); 18 from 565 to 702 cm⁻¹ (98% C). The widest gap between them spans 228 cm⁻¹. The lowest gap runs from 260 to 333 cm⁻¹, and the frequency of its upper edge is 1.28 times that of its lower edge.", "The mean frequency is 350 cm⁻¹. By element it is 159 for Ta, 244 for Al and 641 for C. At 298 K the root-mean-square displacement along one axis, averaged over all directions, is 0.047 Å for Ta, 0.081 Å for Al and 0.056 Å for C.", "The zero-point energy is 65.2 meV per atom, and the vibrational free energy, with it, is 34 meV per atom at 298 K, −59 at 600 K and −238 at 1000 K. At 298 K the entropy is 21.6 and the heat capacity at constant volume 19.0 J/(K·mol of atoms), which is 76% of 3R. These leave out anharmonicity, thermal expansion and the electrons' part.", "Along (ζ, 0, 0), ζ = 0: 0 (×3), 40 (×2), 60, 67 (×2), 83 (×2), 101, 121 (×2), 129 (×2), 130 (×2), 130, 135 (×2), 178 (×2), 178 (×2), 179, 192, 210, 216, 336, 337, 565 (×4), 620, 620, 660 (×2), 662, 662, 662 (×2), 662 (×2), 665 (×2), 690, 692; ζ = 1/4: 95, 99, 103, 105, 106, 111, 113, 118, 133, 135, 139, 140, 142, 143, 148, 151, 162, 163, 167, 169, 180, 180, 181, 186, 190, 195, 233, 234, 334, 335, 578, 578, 607, 608, 619, 620, 646, 647, 657, 660, 665 (×2), 667, 668, 682, 682, 700, 700; ζ = 1/2: 128, 129, 130, 131, 131, 136, 141, 143, 147, 148, 150, 150, 153, 154, 161, 165, 180, 180, 182, 183, 185, 186, 197, 198, 199, 201, 259, 260, 335, 335, 591, 591, 626, 626, 632, 633, 644 (×2), 655, 655, 670, 671, 672, 673, 680, 680, 700, 702.", "Along (ζ, ζ, 0), ζ = 0: as above; ζ = 1/3*: 129, 129, 139 (×2), 142 (×2), 158, 163 (×2), 163, 166 (×2), 171 (×2), 173, 174 (×2), 178, 184 (×2), 186, 187, 190 (×2), 230 (×2), 236, 237, 333 (×2), 618, 619 (×2), 619, 620 (×2), 631 (×2), 635 (×2), 679 (×2), 681, 682 (×2), 683, 693, 696; ζ = 1/2: 128, 129, 130, 131, 131, 136, 141, 143, 147, 148, 150, 150, 153, 154, 161, 165, 180, 180, 182, 183, 185, 186, 197, 198, 199, 201, 259, 260, 335, 335, 591, 591, 626, 626, 632, 633, 644 (×2), 655, 655, 670, 671, 672, 673, 680, 680, 700, 702.", "Along (0, 0, ζ), ζ = 0: as above; ζ = 1/4*: 13 (×2), 19, 36 (×2), 52, 70 (×2), 81 (×2), 107, 122 (×2), 126, 127 (×2), 131 (×2), 134 (×2), 178 (×2), 178 (×2), 181, 190, 211, 216, 336, 337, 565 (×4), 620, 620, 660 (×2), 662, 662 (×2), 662, 663 (×2), 664 (×2), 691, 692; ζ = 1/2: 25 (×4), 37 (×2), 76 (×4), 117 (×2), 124 (×4), 133 (×4), 178 (×4), 186 (×2), 214 (×2), 336 (×2), 565 (×4), 620 (×2), 661 (×4), 662 (×2), 664 (×4), 691 (×2)."]}, "run_times": {"this_calculation": ["PBEsol single point, 3 runs (16 atoms): from 3 s (64 k-points) to 15 s (512 k-points) on 4 vCPUs (Intel Xeon), summing to 31 s.", "PBEsol single point, 65 runs: from 9 s (16 atoms, 1,728 k-points) to 5.7 min (64 atoms, 128 k-points) on 16 vCPUs, summing to 1.7 h.", "PBEsol relaxation (16 atoms, 288 k-points, 7 steps): 11 s on 16 vCPUs (AMD EPYC).", "phonopy, phonon spectrum and thermal properties from given force constants (16 atoms): 2 s on 4 vCPUs (AMD EPYC).", "phonopy, phonon dispersion from given force constants (16 atoms): 2 s on 4 vCPUs (AMD EPYC).", "Together these used 28 vCPU-hours."]}}